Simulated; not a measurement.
{"formula": "TlCuPdF5", "space_group": "Imma", "property": "altermagnetism and spin splitting", "method": {"name": "r²SCAN+U (U = 3 eV on Cu)", "program": "dft", "known_error": "Its classing of a given order agreed with a second analysis for all 137 antiferromagnets in our tests, and r²SCAN overstated the largest splitting by 40% in the one metal that we set against photoemission (Yang et al., arXiv:2405.12575)."}, "notes": ["These values belong to the calculated collinear order, which may well not be the real one, and another order would have others.", "The remaining notes are on the crystal's structure and ground state.", "In our tests on five chlorides and bromides, the gap in r²SCAN with a U was up to 1.5 eV too narrow. We have tested no fluoride, whose gap may be several eV too narrow.", "r²SCAN+U can choose the wrong magnetic order, or give one to a crystal that really has none.", "Where Cu is beyond divalent, the gap and the moments can be false: r²SCAN with a U gave both to LaCuO₃, whose films are paramagnetic metals (Wang et al., arXiv:2504.07369, 2025)."], "caution": "Some of these results are doubtful; see the notes after them.", "structure": {"cell": {"a": 6.309, "b": 7.235, "c": 10.85}, "sites": [["Tl", "4e", 0, 0.25, 0.5849], ["Cu", "4a", 0, 0, 0], ["Pd", "4c", 0.25, 0.25, 0.25], ["F", "4e", 0, 0.25, 0.9444], ["F", "16j", 0.2467, 0.0579, 0.1207]], "relaxed_in": "r²SCAN+U (U = 3 eV on Cu)", "starting_structure": "a calculated one, made by putting other elements into a structure from the Materials Project or the Crystallography Open Database and relaxing it with the learned potential PET-OMat"}, "values": {"is_altermagnet": true, "largest_spin_moment_within_a_sphere_μB": 0.81, "wave_type": "d", "mean_splitting_in_the_top_1_eV_of_filled_states_eV": 0.006, "mean_splitting_in_the_bottom_1_eV_of_empty_states_eV": 0.024, "largest_splitting_in_those_filled_states_eV": 0.085, "is_clearly_below_other_sorts_of_order": false, "best_other_order_less_best_altermagnet_meV_per_magnetic_atom": 0.0}, "ground_state": {"method": "r²SCAN+U", "program": "dft", "energy_above_hull_meV_per_atom": 19, "magnetic_order": "antiferromagnetic"}, "notes_on_the_results": {"notes": ["In the calculated order, spins are opposed in all of the Cu–Cu pairs at 3.62 Å. The real crystal's pattern can be another.", "It is an altermagnet, of d-wave type. No translation or inversion takes one spin's atoms to the other's, but a twofold rotation does. So the two spins' bands are split, with a sign that changes across two surfaces through Γ. Of the orders that were searched, the best that isn't an altermagnet lies within 1 meV per Cu of it, which is too close to rank. That compares the best order of each sort on the structure and k-points of the search's rougher runs, and so leaves out what each gains by relaxing. The two oppose about the same shares of the near pairs of spins, so a list of orders by those shares may show them as one. An order that alternates from cell to cell is no altermagnet. For each of the 4 distinct ways to double the cell, the one that is most like this order was also run, with no atom moved from this order's own relaxed structure. The lowest of those, which alternates across the (101) planes, lies within 1 meV per Cu of it, which is too close to rank. The energy that is given for the best other order counts the lowest of the doubled cells too.", "The splittings leave out spin–orbit coupling, and are between each band and the same band of the other spin at its k-point. A mean splitting is over a mesh of 1,009 k-points that is skewed to keep off the planes where symmetry allows no splitting. The largest splitting found in the top 1 eV of the filled states is 0.085 eV, between −1.08 and −1.00 eV from the valence top, at the zone-boundary point k = (0, 0.5, 0.5). Bands are paired in order of energy, which understates a splitting where they cross. Here k is in the reciprocal axes of the conventional cell."]}, "run_times": {"this_property": ["r²SCAN+U single point with band energies (16 atoms, 144 k-points, bands at 504 k-points, spin-polarised): 60 s on 16 vCPUs (AMD EPYC).", "r²SCAN+U single point, 5 runs (spin-polarised): from 10 s (16 atoms, 128 k-points) to 58 s (32 atoms, 64 k-points) on 16 vCPUs, summing to 2.9 min.", "Together these used 62 vCPU-minutes."]}}